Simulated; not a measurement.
{"formula": "Li2Mn2Br7", "space_group": "C2/m", "property": "magnetic ground state among collinear orders", "method": {"name": "r²SCAN+U+rVV10 (U = 1.7 eV on Mn)", "program": "dft", "known_error": "On oxides and halides with a U in our tests, it told rightly whether a magnet has a net moment or is an antiferromagnet in 158 of 184, missed measured ordered moments by 0.3 μB on average, and gave an order to 10 of 11 that really have none. Its competing phases and elements may have used any of our builds. Put on one zero, their energies agreed within 0.13 meV per atom in nine of ten, but about one magnetic run in fifty ended in another state."}, "notes": ["The moments are spins alone, and a site's is that within a sphere whose radius is about 0.4 of its atom's shortest bond.", "A label such as Br1 counts that element's sites, in the structure's order.", "In our tests on five chlorides and bromides, the gap in r²SCAN with a U was up to 1.5 eV too narrow."], "caution": "Some of these results are doubtful; see the notes after them.", "values": {"magnetic_order": "antiferromagnetic", "kind_of_order_is_decided_in_this_method": true, "net_moment_μB_per_formula_unit": 0.0, "site_moments_μB": {"Mn": [4.23, -4.23], "Br1": [0.07, -0.07], "Br2": [0.03, -0.03]}, "list_of_orders": [{"order": "the ground state's order (spins opposed in all of the Mn–Mn pairs at 3.67 Å, none at 5.04 Å, all at 6.09 Å and half at 6.32 Å)", "energy_meV_per_magnetic_atom": -2.1}, {"order": "spins opposed in all of the Mn–Mn pairs at 3.67 Å, none at 5.04 Å, none at 6.09 Å and half at 6.32 Å", "energy_meV_per_magnetic_atom": -1.7}, {"order": "parallel spins", "energy_meV_per_magnetic_atom": 0}, {"order": "spins opposed in none of the Mn–Mn pairs at 3.67 Å, none at 5.04 Å, all at 6.09 Å and all at 6.32 Å", "energy_meV_per_magnetic_atom": 0.7}, {"order": "spins opposed in all of the Mn–Mn pairs at 3.67 Å, all at 5.04 Å, all at 6.09 Å and none at 6.32 Å", "energy_meV_per_magnetic_atom": 160}]}, "structure": {"cell": {"a": 7.971, "b": 12.065, "c": 6.712, "beta": 87.65}, "sites": [["Li", "4g", 0, 0.2766, 0], ["Mn", "4i", 0.2924, 0, 0.6292], ["Br", "2c", 0, 0, 0.5], ["Br", "4i", 0.4031, 0, 0.2584], ["Br", "8j", 0.2471, 0.1894, 0.7688]], "relaxed_in": "r²SCAN+U+rVV10 (U = 1.7 eV on Mn)", "starting_structure": "a calculated one from the Alexandria database"}, "ground_state": {"method": "r²SCAN+U+rVV10", "program": "dft", "energy_above_hull_meV_per_atom": 119}, "notes_on_the_results": {"notes": ["By their coarse meshes of k-points, the list's energies can be several meV off.", "Spins are opposed in all of the Mn–Mn pairs at 3.67 Å and in none at 5.04 Å. The spins form (110) layers 2.8 to 3.9 Å apart, two up and two down. The pairs that Br bridges at over 140° are Mn–Br–Mn at 5.04 Å (180°), all parallel.", "This is the lowest state found from 17 collinear starts. The list's distances and energies, per Mn, are from rougher runs with fewer k-points, on the structure relaxed from parallel spins. With the full k-points, and relaxed only where that promised a gain, this state lies 1.9 meV per Mn below parallel spins. Relaxing this order promised next to no gain, so its structure is the one to which the parallel start relaxed. The list leaves out further states, from +4.4 up. In the list, the state at +160 is a metal."]}}